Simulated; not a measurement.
{"formula": "ZrMo2O8", "space_group": "C2/m", "property": "doping limits", "method": {"name": "r²SCAN+rVV10 supercells of the charged native defects, at one k-point, corrected for their size, and set against HSE06's band edges, with the energies of some that come near setting a limit from a larger supercell of 132 atoms", "program": "VASP 6.6.1, with our DFT code for the band edges and the permittivity, and pydefect 0.10.1 for the correction", "known_error": "Where two crystals' limits differed by 0.75 eV or more, the one with the lower value had reached the higher measured carrier density in 26 of 26 p-type pairs, mostly against three oxides, and 36 of 47 n-type ones, and in wide gaps the limits can be too hopeful by 0.7 eV or more."}, "notes": ["The limits are from vacancies of Zr, Mo and O; the vacancy of a whole MoO₄ ion; interstitial Zr, Mo and O; the antisites O on Zr, O on Mo, Zr on O, Mo on O, Mo on Zr and Zr on Mo. Net charges are in brackets, with any spin. With its electrons paired, each is taken at its usual charges, or, if it has none, at growing charges of both signs, up to one that is too great for it, and beyond 4 only as far as its ions' full charges lead. Unpaired electrons are tried where one of those states has a level for them. A listed state needn't be the defect's stable one anywhere in the gap, and at a high charge may include carriers that the host traps beside it. No molecular ion was calculated as an interstitial. The supercell has 66 atoms, and its images lie 9.7 Å apart. There, at one mean-value k-point, away from Γ, VASP relaxed 143 defect structures with PBEsol, and then, with r²SCAN+rVV10, each defect's best at each charge that it held. A relaxation stops, often at its first step in the second functional, once it is predicted to gain under 4 meV more in the first or 8 meV in the second, and that gain is counted. One that runs out of steps may have up to 50 meV left. The size correction (after Kumagai and Oba) uses a static permittivity of 10 to 24 by axis.", "A limit is the Fermi level at which the first of these native defects costs nothing, and says nothing of whether a dopant dissolves or is shallow.", "The remaining notes are on the crystal's structure and ground state.", "In a wide-gap oxide of Ti, V, Nb, Ta, Mo or W, the gap in r²SCAN+rVV10 is typically 0 to 15% below the measured edge of absorption, by our tests."], "caution": "Some of these results are doubtful; see the notes after them.", "values": {"host_band_gap_eV": 4.29, "p_type_limit_above_valence_band_eV": null, "n_type_limit_below_conduction_band_eV": 0.19, "growth_for_these_limits": "the best for each doping", "are_only_lower_bounds": true}, "structure": {"cell": {"a": 9.713, "b": 6.024, "c": 5.383, "beta": 94.35}, "sites": [["Zr", "2a", 0, 0, 0], ["Mo", "4i", 0.3452, 0, 0.3172], ["O", "4i", 0.1612, 0, 0.284], ["O", "4i", 0.3882, 0, 0.6325], ["O", "8j", 0.107, 0.2446, 0.8243]], "relaxed_in": "r²SCAN+rVV10", "starting_structure": "a calculated one from the Materials Project"}, "ground_state": {"method": "r²SCAN+rVV10", "program": "our DFT code", "energy_above_hull_meV_per_atom": 26, "magnetic_order": "none"}, "notes_on_the_results": {"notes": ["Aligned by the mean electrostatic potential, HSE06's valence-band top lies 0.64 eV below r²SCAN+rVV10's, and its conduction-band bottom 0.34 eV above r²SCAN+rVV10's, whose gap is 3.30 eV with the supercell's settings. HSE06 can make a gap this wide too narrow, and both limits too hopeful. In our tests the limits were up to 0.7 eV too hopeful in main-group oxides and nitrides, and the gaps fell shortest in salts, while those of titanates and a tantalate were about right. The chemical potentials are bounded by the crystal's competing phases, calculated in our DFT code with r²SCAN+rVV10 at 0 K, and by O₂ at 1000 K and 1 bar, with free energies from CODATA and the NIST-JANAF tables. Any lower form of its own formula is ignored. These energies put the crystal 20 meV per atom above its competing phases of other formulas, which is within the functional's error, so it is taken as level with them, which narrows the chemical potentials' range or fixes them.", "With r²SCAN+rVV10, VASP also relaxed the defects that come within 0.2 eV of setting a limit in a larger supercell, of 132 atoms whose images lie 12.3 Å apart, and corrected them likewise. That changed their energies by +0.05 eV for Mo on Zr (2+), +0.25 eV for the Zr vacancy (4−), −0.16 eV for interstitial O (2−) and +0.12 eV for Zr on Mo (2−). The results include those changes, while the structures and the other defects' energies are the first cell's. The first cell alone gave a p-type limit of 2.05 eV and an n-type limit of 0.24 eV. In our tests, doubling the cell once more moved such defects' pinning levels by 0.03 eV on average, either way, and by 0.16 at most.", "p-type limit: not settled, since the whole cell rearranged around one form of Zr on O (6+), which might pin first. The structures that did settle put it at 2.02 eV or more, counted from the valence-band top into the gap. With the Fermi level at that value, Mo on Zr (2+) costs nothing. This is with chemical potentials, counted from the elements at 0 K, of −9.20 eV for Zr, −5.08 eV for Mo and −1.10 eV for O, in equilibrium with O₂ gas at 1000 K and 1 bar, solid ZrO₂ from the Materials Project and solid MoO₃.", "In that growth, with the Fermi level at the valence-band top, the formation energies, in the order in which the donors would pin it, are −4.04 eV for Mo on Zr (2+), −6.96 eV for interstitial Zr (4+), −3.29 eV for the O vacancy (2+), −9.52 eV for interstitial Mo (6+), −7.89 eV for interstitial Mo (5+, spin 1/2), −7.76 eV for Zr on O (5+, spin 1/2), −1.49 eV for Mo on Zr (+, spin 1/2), −8.62 eV for Zr on O (6+), −8.04 eV for Mo on O (6+, spin 1), −9.25 eV for Mo on O (7+, spin 1/2), −6.30 eV for Mo on O (5+, spin 3/2), −2.35 eV for the MoO₄ vacancy (2+), −3.12 eV for interstitial Zr (3+, spin 1/2), −4.00 eV for Zr on O (4+), −2.48 eV for Mo on O (4+), −0.31 eV for Zr on O (3+, spin 1/2), 0.09 eV for Mo on O (3+, spin 1/2), 4.70 eV for O on Mo (5+, spin 1/2), 5.07 eV for O on Zr (4+), 4.15 eV for O on Mo (3+, spin 3/2), 5.68 eV for O on Mo (4+), 2.97 eV for Zr on O (2+, spin 1), 4.93 eV for O on Zr (3+, spin 1/2), 3.30 eV for Mo on O (2+), 5.71 eV for O on Zr (2+, spin 1), 6.21 eV for O on Mo (2+, spin 1), 6.49 eV for Mo on O (+, spin 1/2), 6.55 eV for Zr on O (+, spin 3/2), 7.07 eV for O on Zr (+, spin 1/2) and 8.27 eV for O on Mo (+, spin 1/2). Where a defect costs more at a greater charge, by these energies it never takes that charge with the Fermi level in the gap. For a lower form of O on Zr (4+), a lower form of O on Mo (4+) and Mo on O (8+) there is only a rough estimate from PBEsol, by which each would pin the Fermi level later. Mo on Zr (2+) has 6 O at 1.87 to 1.98 Å, where Zr had 6 O at 2.07 to 2.10 Å.", "n-type limit: 0.19 eV, counted from the conduction-band bottom into the gap. With the Fermi level there, interstitial O (2−) costs nothing. By HSE06's edges that is too near the edge to tell whether n-type doping is hindered. This is with chemical potentials, counted from the elements at 0 K, of −8.08 eV for Zr, −3.40 eV for Mo and −1.66 eV for O, in equilibrium with solid ZrO₂ from the Materials Project, solid MoO₃ and solid Mo₈O₂₃ from the Materials Project.", "In that growth, with the Fermi level at the conduction-band bottom, the formation energies, in the order in which the acceptors would pin it, are −0.38 eV for interstitial O (2−), −0.69 eV for the Zr vacancy (4−), 0.10 eV for Zr on Mo (2−), 2.09 eV for the Mo vacancy (6−), 2.53 eV for O on Zr (4−), 3.42 eV for the Mo vacancy (5−, spin 1/2), 2.70 eV for the Zr vacancy (3−, spin 1/2), 3.87 eV for O on Zr (3−, spin 1/2), 5.37 eV for O on Mo (4−), 2.06 eV for interstitial O (−, spin 1/2), 6.60 eV for O on Mo (3−, spin 1/2), 7.09 eV for Zr on O (3−, spin 3/2), 2.65 eV for Zr on Mo (−, spin 1/2), 5.80 eV for O on Zr (2−), 8.49 eV for O on Mo (2−), 9.65 eV for Mo on O (2−), 10.16 eV for Zr on O (2−), 7.94 eV for O on Zr (−, spin 1/2), 8.86 eV for Mo on O (−, spin 1/2), 9.46 eV for Zr on O (−, spin 3/2) and 10.51 eV for O on Mo (−, spin 1/2). Where a defect costs more at a greater charge, by these energies it never takes that charge with the Fermi level in the gap. For O on Mo (6−) and O on Mo (8−) there is only a rough estimate from PBEsol, by which each would pin the Fermi level later. Interstitial O (2−) has 2 Mo at 2.04 to 2.14 Å, 1 Zr at 2.12 Å and 4 O at 2.36 to 2.48 Å, and 3 O atoms have moved 0.6 to 0.7 Å off their sites.", "O on Zr (6−), O on Zr (5−), Zr on O (4−), Mo on O (4−) and Mo on O (3−) are left out, since each doesn't hold that charge here, and gives electrons to the conduction band or to distant atoms. Whether a defect holds a charge was tested only in PBEsol or r²SCAN, so a state that is left out might be held with the Fermi level between r²SCAN's band edge and HSE06's. The n-type limit lies beyond r²SCAN's own band edge, so such a state could pin the Fermi level sooner. A hole or an electron in a wide orbital that is made of a band's own states is taken to move with that band's edge from r²SCAN to HSE06. The formation energies above include that change, which is 0.34 eV for interstitial Zr (3+, spin 1/2), 0.64 eV for the Zr vacancy (3−, spin 1/2), 0.68 eV for Zr on O (2−), 0.68 eV for Mo on O (2−) and 0.34 eV for Mo on O (−, spin 1/2).", "A self-trapped electron in the perfect crystal, which isn't counted here, costs nothing with the Fermi level 0.34 eV below the conduction-band bottom, so by this method it pins the Fermi level there first.", "The remaining notes are on the crystal's structure and ground state.", "The crystal's relaxation moved far from the starting structure.", "The crystal lies 26 meV per atom above another structure of this formula, a measured one (COD 1540280) in space group C2/c."]}, "run_times": {"this_property": ["Our DFT code, r²SCAN single point, 2 runs (11 atoms): 8 s (72 k-points) and 14 s (240 k-points) on 4 vCPUs (AMD EPYC).", "Our DFT code, r²SCAN single point with band energies (11 atoms, 72 k-points, bands at 123 k-points): 7 s on 16 vCPUs (AMD EPYC).", "Our DFT code, r²SCAN single point with band energies, 2 runs (11 atoms): 8 s (135 k-points, bands at 4 k-points) and 9 s (72 k-points, bands at 19 k-points) on 4 vCPUs (AMD EPYC).", "Our DFT code, HSE06 single point with band energies (11 atoms, 36 k-points, bands at 5 k-points): 49 s on 16 vCPUs (AMD EPYC).", "Our DFT code, r²SCAN DFPT Γ-point phonons, permittivity and Born charges with their ground state (11 atoms, 72 k-points, further k-points of its own for the field's response): 19 s on 16 vCPUs (AMD EPYC).", "pydefect, finite-size charge corrections, 208 runs: 2 to 4 s each on 4 vCPUs, summing to 8.1 min.", "Its runs, timed or not, include those on the perfect crystal, and any on an element, but not those behind its hull of competing phases."]}}